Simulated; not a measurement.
{"material": "amorphous SiO₂/largely crystalline HfO₂ with an oxide layer of 75% Li and 25% Sr", "family": "dipole layers between amorphous silica and largely crystalline hafnia", "design": {"dopant": "Sr", "codopant": "Li", "share": 75}, "added_cations_1e14_per_cm2": {"Li": 5.44, "Sr": 1.81}, "method": "Learned potentials made this structure. NEP89 quenched the two films, and PET-MAD relaxed them, and then, with every mass set to 25 u, melted the middle of the stack at 5000 K, held it at 3200 K for 4.5 ps, cooled it to 1400 K in 9 ps and then to 100 K, and relaxed it. r²SCAN at 500 eV (PAW, Γ point, dipole correction) then relaxed it for up to 12 steps, towards 0.12 eV/Å. Atoms tagged 0 stayed where the potentials put them, and those tagged 2 moved as one body. The undoped stacks' and crystalline oxides' values were calculated beforehand in the DFT code, with the same PAW files. A threshold shift is the vacuum step of a blank, which is the same stack with a layer of HfO₂, less this stack's.", "check_against_measurements": "This method missed its check: for six elements, differences between mean shifts were 0.32 V off, where 0.25 was allowed and predicting no change gives 0.44. That supports a large change's direction, and not its size. The other quantities are unchecked. No measured shift was compared for Li. Measured with Sr alone, in other stacks: the most negative of five caps of unknown dose (Kirsch et al., Applied Physics Letters, 2008), whose shifts were 0.25 to 0.6 V in size (Sivasubramani et al., VLSI Symposium 2007).", "limits": "There is no silicon channel, gate metal or fixed charge, and the layer was put at the interface by hand. The potentials have no explicit long-range electrostatics. PET-MAD's energies favour large dipoles more than r²SCAN's do, so it probably exaggerates differences between layers. The slab's free faces can set its gap. The melt's height is fixed by an assumed volume for each oxide, which the added thickness mostly repeats.", "note": "This is one small glass. Its step scatters from glass to glass by 0.6 to 1.2 V, depending on the layer, so only the mean of many is a prediction. A state's shares are as the DFT code divides it among the atoms, and another division would give other shares.", "zero_of_the_shifts": "The blank only adds HfO₂ to HfO₂, which should shift nothing, yet its vacuum step lies 0.26 ± 0.05 V from that of the stack with no layer, for an unknown cause. So the zero of these shifts is unsure by about that much, and those from the blank were mostly more negative than the measured ones.", "threshold_shift_of_all_cells_V": {"mean": -1.035, "standard_error": 0.076, "cells": 128, "mean_from_the_stack_with_no_layer": -0.77}, "r2SCAN": {"vacuum_step_hafnia_less_silica_eV": -0.167, "slab_gap_eV": 3.992, "highest_filled_state_shares": {"O": 0.95, "Si": 0.02, "Hf": 0.01, "Li": 0.01, "Sr": 0.0}, "lowest_empty_state_shares": {"O": 0.69, "Si": 0.22, "Hf": 0.01, "Li": 0.07, "Sr": 0.01}, "threshold_shift_V": -1.528, "largest_force_left_eV_per_angstrom": 0.119, "dopants": {"Li": {"effective_coordination_number": 2.71, "oxygen_bond_angstrom": 1.893, "share_of_its_oxygens_on_Si": 0.81, "share_of_its_oxygens_on_Hf": 0.56}, "Sr": {"effective_coordination_number": 5.96, "oxygen_bond_angstrom": 2.603, "share_of_its_oxygens_on_Si": 0.67, "share_of_its_oxygens_on_Hf": 0.75}}, "Si_O_Si_bridges": 40, "oxygens_on_one_Si": 17, "O_O_bonds": 0}, "structure_from_the_learned_potentials": {"cell_angstrom": [10.5, 10.5, 28.0], "elements": "O O O O O Si Si O O O O O O O Si O O Si O O O Si Si Si Si O O Si O O O Si O Si O O O O O O O Si O O O Si O Si O O Si Si O O Si O Si O O Si Si O O O Si O Si O O Si O Si O O O O Hf Hf O Hf Hf O O O O O O O O Hf O O Hf Hf O Hf O Hf Hf O O O Hf O Hf Hf O Hf O Hf O O O O Hf O Hf Hf O Hf O Hf O Hf O O O O O O O O O O O O O O O Hf Hf Hf O O Li Sr O O Li Li O Li Sr Li Li O O", "tags": "0001000011000001111000010111010011111001001001101011111011010011100111102112122122111112222121222111112112221121221212221112111222121122212121121111111111111", "positions_angstrom": [[8.595, 2.858, 5.272], [7.49, 2.323, 7.582], [4.572, 2.184, 7.866], [4.898, 6.587, 11.614], [8.938, 7.068, 8.523], [7.246, 3.088, 6.173], [4.482, 1.883, 6.277], [7.182, 4.684, 6.455], [7.86, 3.734, 12.116], [5.947, 0.109, 8.871], [0.291, 10.341, 7.936], [3.583, 8.041, 5.82], [9.866, 8.601, 6.23], [5.073, 6.066, 6.384], [10.054, 2.414, 5.874], [10.319, 4.782, 11.722], [2.431, 5.595, 12.068], [5.004, 1.331, 9.211], [3.583, 0.694, 9.861], [5.875, 2.416, 5.593], [7.478, 7.368, 6.421], [3.532, 6.531, 6.424], [8.811, 2.454, 8.504], [5.417, 8.066, 11.193], [6.568, 6.095, 6.958], [8.899, 3.636, 9.614], [1.897, 9.321, 10.425], [3.586, 4.566, 16.121], [2.935, 6.519, 7.944], [3.546, 4.887, 9.9], [10.207, 0.818, 5.536], [3.209, 9.513, 6.407], [4.998, 1.061, 13.255], [0.513, 8.975, 11.226], [9.077, 8.458, 13.883], [1.196, 7.799, 14.48], [8.932, 1.109, 9.425], [2.65, 5.409, 5.61], [6.499, 6.269, 8.579], [5.773, 2.153, 10.376], [4.184, 0.282, 6.032], [2.167, 3.931, 6.151], [1.082, 5.769, 9.723], [8.343, 9.506, 8.049], [10.048, 2.59, 7.484], [7.687, 6.804, 9.581], [4.84, 4.106, 12.245], [9.527, 10.202, 8.946], [8.208, 5.873, 10.738], [0.786, 3.398, 5.448], [3.968, 5.195, 11.464], [10.184, 7.879, 14.945], [9.796, 9.204, 10.159], [4.386, 8.582, 10.045], [0.971, 5.878, 11.35], [2.064, 4.099, 7.785], [3.234, 9.637, 9.585], [9.668, 6.419, 15.537], [1.741, 9.798, 5.812], [8.839, 4.408, 11.069], [8.673, 8.107, 7.254], [3.147, 9.31, 8.01], [0.555, 7.415, 11.665], [4.42, 8.02, 14.232], [4.435, 7.607, 15.794], [3.262, 2.797, 5.746], [2.335, 5.307, 8.856], [6.864, 8.019, 10.346], [4.924, 10.158, 15.176], [4.575, 9.827, 13.583], [4.264, 5.983, 15.65], [0.245, 10.005, 6.346], [3.824, 2.72, 22.662], [6.52, 1.769, 16.859], [4.289, 3.557, 15.089], [1.383, 2.719, 22.722], [8.931, 10.449, 13.433], [2.532, 4.469, 22.297], [9.032, 7.968, 20.708], [9.252, 9.463, 17.824], [10.444, 6.218, 21.198], [9.073, 9.724, 22.658], [8.351, 7.504, 17.838], [6.888, 5.112, 16.853], [0.293, 10.095, 12.338], [10.239, 9.026, 16.156], [2.998, 9.873, 13.264], [9.072, 2.723, 22.66], [6.631, 2.721, 22.715], [2.531, 0.968, 22.296], [6.312, 0.971, 20.897], [1.974, 4.665, 16.324], [7.778, 4.47, 22.289], [1.803, 4.767, 18.413], [1.382, 9.717, 22.721], [10.445, 2.72, 21.192], [9.035, 0.977, 20.704], [6.33, 2.325, 12.319], [3.277, 1.505, 18.575], [5.547, 9.166, 12.353], [8.95, 1.039, 17.474], [4.033, 4.304, 17.67], [2.531, 7.967, 22.298], [7.686, 0.17, 14.972], [8.445, 2.0, 15.686], [5.193, 6.221, 21.188], [6.308, 4.471, 20.898], [7.779, 7.97, 22.29], [5.623, 6.272, 19.098], [5.174, 1.686, 15.353], [3.784, 0.971, 20.71], [2.373, 10.256, 18.39], [6.632, 6.221, 22.714], [3.825, 9.723, 22.668], [6.481, 8.016, 18.451], [3.783, 7.975, 20.711], [8.904, 5.465, 17.125], [7.781, 0.971, 22.288], [1.06, 0.97, 20.906], [10.447, 9.718, 21.191], [9.882, 1.376, 14.43], [5.968, 4.376, 18.438], [1.881, 2.806, 18.92], [5.194, 2.72, 21.189], [0.03, 9.561, 19.156], [7.4, 9.834, 18.682], [5.25, 2.428, 19.086], [1.058, 4.471, 20.911], [1.384, 6.218, 22.728], [3.827, 6.221, 22.664], [2.42, 6.547, 18.88], [6.632, 9.721, 22.716], [10.41, 5.318, 18.425], [7.677, 0.821, 12.113], [9.029, 4.477, 20.705], [3.78, 4.475, 20.708], [9.073, 6.22, 22.669], [4.907, 9.293, 19.004], [1.06, 7.965, 20.909], [7.294, 1.454, 18.691], [5.193, 9.722, 21.192], [3.04, 8.444, 18.765], [3.585, 1.487, 16.633], [6.309, 7.972, 20.899], [7.172, 0.527, 10.292], [6.236, 5.103, 14.288], [6.813, 2.735, 14.398], [9.292, 3.816, 16.045], [5.935, 8.899, 8.701], [6.607, 9.331, 15.471], [5.879, 7.903, 16.523], [2.617, 7.883, 13.442], [2.02, 10.031, 15.667], [0.357, 4.745, 15.226], [2.036, 0.419, 12.2], [7.709, 3.373, 18.741], [3.301, 8.206, 16.771]]}, "structure_after_r2SCAN": {"cell_angstrom": [10.5, 10.5, 28.0], "elements": "O O O O O Si Si O O O O O O O Si O O Si O O O Si Si Si Si O O Si O O O Si O Si O O O O O O O Si O O O Si O Si O O Si Si O O Si O Si O O Si Si O O O Si O Si O O Si O Si O O O O Hf Hf O Hf Hf O O O O O O O O Hf O O Hf Hf O Hf O Hf Hf O O O Hf O Hf Hf O Hf O Hf O O O O Hf O Hf Hf O Hf O Hf O Hf O O O O O O O O O O O O O O O Hf Hf Hf O O Li Sr O O Li Li O Li Sr Li Li O O", "tags": "0001000011000001111000010111010011111001001001101011111011010011100111102112122122111112222121222111112112221121221212221112111222121122212121121111111111111", "positions_angstrom": [[8.595, 2.858, 5.272], [7.49, 2.323, 7.582], [4.572, 2.184, 7.866], [4.879, 6.54, 11.582], [8.938, 7.068, 8.523], [7.246, 3.088, 6.173], [4.482, 1.883, 6.277], [7.182, 4.684, 6.455], [7.818, 3.661, 12.077], [5.917, 0.076, 8.838], [0.291, 10.341, 7.936], [3.583, 8.041, 5.82], [9.866, 8.601, 6.23], [5.073, 6.066, 6.384], [10.054, 2.414, 5.874], [10.276, 4.778, 11.709], [2.394, 5.568, 12.034], [4.987, 1.307, 9.193], [3.563, 0.692, 9.839], [5.875, 2.416, 5.593], [7.478, 7.368, 6.421], [3.532, 6.531, 6.424], [8.811, 2.454, 8.504], [5.368, 8.034, 11.197], [6.568, 6.095, 6.958], [8.891, 3.648, 9.594], [1.817, 9.366, 10.381], [3.242, 4.496, 15.997], [2.935, 6.519, 7.944], [3.536, 4.868, 9.879], [10.207, 0.818, 5.536], [3.209, 9.513, 6.407], [4.836, 1.003, 13.164], [0.464, 8.98, 11.226], [8.911, 8.34, 13.709], [0.985, 7.706, 14.408], [8.942, 1.112, 9.425], [2.65, 5.409, 5.61], [6.499, 6.269, 8.579], [5.761, 2.136, 10.335], [4.184, 0.282, 6.032], [2.167, 3.931, 6.151], [1.061, 5.749, 9.702], [8.343, 9.506, 8.049], [10.048, 2.59, 7.484], [7.675, 6.811, 9.586], [4.775, 4.067, 12.218], [9.527, 10.202, 8.946], [8.163, 5.858, 10.738], [0.786, 3.398, 5.448], [3.93, 5.173, 11.442], [9.961, 7.77, 14.832], [9.755, 9.185, 10.149], [4.32, 8.566, 10.07], [0.936, 5.864, 11.328], [2.064, 4.099, 7.785], [3.191, 9.638, 9.591], [9.396, 6.327, 15.418], [1.741, 9.798, 5.812], [8.79, 4.389, 11.064], [8.673, 8.107, 7.254], [3.147, 9.31, 8.01], [0.561, 7.413, 11.628], [4.18, 7.969, 14.141], [4.113, 7.537, 15.696], [3.262, 2.797, 5.746], [2.335, 5.307, 8.856], [6.816, 8.011, 10.344], [4.659, 10.119, 15.109], [4.392, 9.765, 13.512], [3.908, 5.92, 15.534], [0.245, 10.005, 6.346], [3.394, 2.605, 22.529], [6.207, 1.674, 16.753], [3.976, 3.506, 14.963], [0.953, 2.604, 22.589], [8.767, 10.35, 13.419], [2.102, 4.354, 22.164], [8.602, 7.853, 20.575], [8.904, 9.371, 17.672], [10.014, 6.103, 21.065], [8.643, 9.608, 22.525], [8.004, 7.414, 17.688], [6.574, 5.013, 16.773], [0.195, 10.087, 12.341], [9.942, 8.931, 16.028], [2.832, 9.812, 13.114], [8.642, 2.608, 22.528], [6.201, 2.606, 22.582], [2.101, 0.853, 22.163], [5.882, 0.856, 20.764], [1.624, 4.56, 16.193], [7.348, 4.355, 22.156], [1.436, 4.668, 18.287], [0.952, 9.602, 22.588], [10.015, 2.605, 21.059], [8.605, 0.862, 20.571], [6.252, 2.263, 12.307], [2.912, 1.404, 18.424], [5.478, 9.106, 12.377], [8.627, 0.956, 17.436], [3.698, 4.215, 17.537], [2.101, 7.852, 22.165], [7.473, 0.047, 14.908], [8.187, 1.91, 15.65], [4.764, 6.106, 21.055], [5.878, 4.356, 20.765], [7.349, 7.854, 22.157], [5.267, 6.151, 18.979], [4.872, 1.65, 15.264], [3.354, 0.856, 20.577], [1.993, 10.178, 18.192], [6.202, 6.106, 22.581], [3.395, 9.608, 22.535], [6.139, 7.904, 18.381], [3.353, 7.86, 20.578], [8.582, 5.42, 17.018], [7.351, 0.856, 22.155], [0.63, 0.854, 20.773], [10.017, 9.603, 21.058], [9.682, 1.271, 14.462], [5.617, 4.26, 18.332], [1.524, 2.7, 18.76], [4.764, 2.605, 21.056], [-0.337, 9.402, 19.019], [7.042, 9.721, 18.55], [4.859, 2.305, 18.956], [0.628, 4.356, 20.778], [0.954, 6.103, 22.596], [3.397, 6.106, 22.532], [2.096, 6.44, 18.694], [6.202, 9.606, 22.583], [10.05, 5.257, 18.35], [7.573, 0.764, 12.074], [8.599, 4.361, 20.572], [3.35, 4.359, 20.575], [8.643, 6.105, 22.536], [4.518, 9.166, 18.873], [0.63, 7.85, 20.776], [6.94, 1.33, 18.626], [4.763, 9.606, 21.059], [2.638, 8.357, 18.615], [3.243, 1.432, 16.483], [5.88, 7.856, 20.766], [7.137, 0.505, 10.256], [5.976, 5.068, 14.286], [6.581, 2.686, 14.352], [8.984, 3.745, 15.971], [5.849, 8.862, 8.723], [6.291, 9.309, 15.493], [5.546, 7.804, 16.446], [2.401, 7.849, 13.347], [1.704, 10.013, 15.529], [0.011, 4.629, 15.135], [1.901, 0.478, 12.151], [7.332, 3.238, 18.669], [2.961, 8.154, 16.634]]}, "run_times": ["melt and quench of 2 cells with the learned potential PET-MAD, 64 runs (157 atoms): 3,216 to 5,076 s each on 4 vCPUs (AMD EPYC).", "r²SCAN relaxation, 128 runs (157 atoms): 80 to 782 s each on 16 vCPUs (AMD EPYC, Intel Xeon).", "HSE06 single point, 4 runs (157 atoms): 375 to 654 s each on 16 vCPUs (AMD EPYC)."]}